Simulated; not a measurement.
{"formula": "Au7Zn3", "space_group": "C2/m", "property": "plasma frequency and Fermi velocity", "method": {"name": "r²SCAN", "program": "The DFT code and BoltzTraP2 26.3.1", "known_error": "In our tests on 28 metals, its plasma frequencies missed the measured ones by 13% in the median and were mostly too high, most of all in the magnets Fe and FeSn, at 1.7 and 2.6 times the measured."}, "notes": ["BoltzTraP2 interpolated the bands from 2806 irreducible k-points. The sums over the Fermi surface are at 300 K, without spin–orbit coupling. The plasma frequency is Drude's, unscreened. All electrons are taken to have one mean free path λ, which isn't calculated. Correlations that make electrons heavier are left out."], "structure": {"cell": {"a": 14.409, "b": 4.171, "c": 5.622, "beta": 102.7}, "sites": [["Au", "2a", 0, 0, 0], ["Au", "4i", 0.206, 0, 0.6299], ["Au", "4i", 0.3795, 0, 0.1378], ["Au", "4i", 0.4145, 0, 0.6563], ["Zn", "2c", 0, 0, 0.5], ["Zn", "4i", 0.1934, 0, 0.1393]], "relaxed_in": "r²SCAN", "starting_structure": "a calculated one from the Alexandria database"}, "values": {"plasma_frequency_eV": 7.6, "rms_fermi_velocity_1e5_m_per_s": 11.7, "resistivity_times_mean_free_path_1e-16_ohm_m2": 10.4, "lowest_plasma_frequency_eV": 7.03, "highest_plasma_frequency_eV": 8.16, "resistivity_times_mean_free_path_along_best_axis_1e-16_ohm_m2": 9.21, "resistivity_times_mean_free_path_along_worst_axis_1e-16_ohm_m2": 12.0}, "ground_state": {"method": "r²SCAN", "program": "dft", "energy_above_hull_meV_per_atom": 14, "magnetic_order": "none"}, "notes_on_the_results": {"notes": ["The plasma frequency is 8.16 eV along b, 7.58 at 12° from a and 7.03 at 12° from the normal to the ab plane, with a root mean square of 7.60. On their own k-mesh, these sums have 0.27 states per eV and atom at the Fermi level.", "The resistivity times λ is 9.21 × 10⁻¹⁶ Ω m² along b, 10.3 at 19° from a and 12.0 at 19° from the normal to the ab plane, with a harmonic mean of 10.4."]}, "run_times": {"this_property": ["r²SCAN single point with band energies, 9 runs (10 atoms, 280 k-points): from 12 s (bands at 128 k-points) to 32 s (bands at 947 k-points) on 16 vCPUs (AMD EPYC), summing to 3.4 min.", "BoltzTraP2, band interpolation and Boltzmann transport, 4 runs (10 atoms, 6 bands): from 9 s (128 irreducible k-points) to 45 s (2,806 irreducible k-points) on 4 vCPUs (AMD EPYC), summing to 74 s.", "Together these used 60 vCPU-minutes."]}}